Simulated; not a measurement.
{"step": "iPr-dad* → 2 CH3CH(CH3)NCH*", "abbreviations": {"iPr-dad": "1,4-diisopropyl-1,4-diazabutadiene, C8H16N2"}, "face": "NiAl(100)", "about": "Part of a network of reactions for the thermal atomic layer deposition of NiAl on itself. The slab was cut from the crystal at rev-vdW-DF2's lattice (a = 2.881 Å), and is 8.6 Å thick, with its lowest 57% of atoms held and Al outermost. In rev-vdW-DF2 its surface energy is 26% above that of the lowest face that was tried, (110), at chemical potentials midway between those of the film's equilibria with its two neighbouring solids. In rev-vdW-DF2's tests of this slab with Cl, CO and an adatom, a finer k-mesh than the energies' moved an energy of adsorption by up to 0.02 eV (1.4%), a wider cell (where the site was the same) by 0.007 eV (0.4%), and more held layers by 0.03 eV (1.9%), where the percentages are of those energies' mean size.", "method": "Plane-wave PAW DFT in our DFT code. rev-vdW-DF2 made the structures and vibrations, from starts that learned potentials proposed, and r²SCAN+rVV10, optB88-vdW and RPBE are single points on those structures. optB88-vdW is close kin to rev-vdW-DF2, so their agreement shows little, and RPBE has no dispersion, so it binds large fragments too weakly. A star marks what is adsorbed. Each fragment is alone in its cell on a clean face, where a film that grows is crowded and rough. Energies are electronic, with no zero-point energy unless they say so. The slab is Al72Ni54, with its lowest 72 atoms held, in a cell of 1.49 nm² by 27.5 Å, with a dipole correction. Its k-mesh is 2×2 shifted for structures and 3×3 shifted for energies, which are extrapolated from a Gaussian smearing of 0.2 eV. Each energy had a search for lower electronic states. rev-vdW-DF2's also tested for a magnet, and the other methods have spin only where it found one. Wavenumbers are with the slab held still, so by the reduced mass the stretch of a bond to one of its atoms is too low, by up to about half where that atom is much the lighter. Reactants and products are each at their lowest found, and apart, from runs that aren't among those timed here. Free molecules and solids were relaxed in rev-vdW-DF2 too, in cells and meshes of their own, and each method has one cutoff for them and the slab. Atoms count as bonded within 1.22 times the sum of their covalent radii plus 0.1 Å, and hollows of different stacking aren't told apart.", "search": "The learned potential PET-MAD began 18 scans and 40 guesses with the bonds half made, and refined the lowest, which it also tried at 24 other places. Another learned potential climbed from 32 copies of the lowest tops. DFT tried 2 of the lowest paths, and a lower one may exist. Moves between sites and conformers are taken to be faster than the step. One calculator jumped between all these structures, which is the likely cause of any warning on its trajectory's energy.", "known_errors": ["Against 15 barriers of small molecules on Ru, Rh, Ir and NiAl, derived from measurements (three are those of functionals that match molecular beams, one of them RPBE), the mean absolute error was 0.41 eV (46% of the mean size) in rev-vdW-DF2, 0.50 (55%) in r²SCAN+rVV10, 0.35 (39%) in optB88-vdW and 0.16 (18%) in RPBE. On average rev-vdW-DF2 put the 7 from the gas 0.56 eV (77%) too low, the 5 splittings on the surface 0.29 eV (31%) too low and the 3 recombinations 0.28 eV (22%) too high. In rev-vdW-DF2, 29 differences between them of over 0.2 eV (0.87 on average) were 58% off, and 86% had the right sign. So rev-vdW-DF2 missed our pass mark (0.2 eV and 25%, with differences under 50% off and 85% right in sign). RPBE met it. Trends between faces are barely tested. No measured case had a halogen, a precursor or a large ligand, or was on Mo or a silicide.", "A random 162 steps were searched again on PET-MAD alone, about three times as hard and from another seed. In rev-vdW-DF2 its top was over 0.1 eV lower (about 14% of a typical barrier) in 24, and that much higher in 11. Only 10 of the lower ones were converged saddles that lead to the products, and those were at most 0.5 eV lower.", "As a test of the program alone, VASP made r²SCAN+rVV10 single points on the same structures for 1099 steps of smaller fragments without spin. Its barriers differed from our DFT code's by a mean 0.004 eV (0.6% of their mean size), and by at most 0.03."], "outcome": "The top is a saddle that was converged on DFT's forces, with a negative curvature along its mode. DFT relaxations from its two sides gave the structures before and after it. Those could stop at 0.05 eV/Å, so either may be a shelf and no true minimum.", "top_above_the_reactants_eV": {"rev-vdW-DF2": 0.81, "r²SCAN+rVV10": 0.87, "optB88-vdW": 0.78, "RPBE": 0.72, "range": "0.15 eV, 19% of their mean size (0.09 eV without RPBE)"}, "top_above_the_free_molecule_eV": {"rev-vdW-DF2": -3.35, "r²SCAN+rVV10": -3.6, "optB88-vdW": -3.55, "RPBE": -1.36, "range": "2.24 eV, 76% of their mean size (0.25 eV without RPBE)", "signs": "agree"}, "reaction_energy_eV": {"rev-vdW-DF2": -0.91, "r²SCAN+rVV10": -0.91, "optB88-vdW": -0.98, "RPBE": -1.03, "range": "0.12 eV, 13% of their mean size (0.07 eV without RPBE)", "signs": "agree"}, "rates": {"about": "By transition-state theory, at kT/h over the highest in free energy of the top and the two sides, with no tunnelling, diffusion or count of equivalent paths. Where two fragments meet, a constant is per site, and is to be multiplied by both coverages. The adsorbate's atoms vibrate harmonically on a rigid slab, with imaginary modes and those under 50 cm⁻¹ raised to that, which understates the entropy of what is loosely bound.", "°C": [200, 300, 400], "forward": {"rev-vdW-DF2_zero_point_change_to_the_top_eV": -0.04, "rev-vdW-DF2_prefactor_over_the_top_at_300_°C_per_s": "1.5e+13", "log10_rate_constant_per_s": {"rev-vdW-DF2": [4.9, 6.4, 7.4], "r²SCAN+rVV10": [4.2, 5.8, 7.0], "optB88-vdW": [5.2, 6.6, 7.6], "RPBE": [5.9, 7.2, 8.1], "range": [1.7, 1.4, 1.1], "range_without_RPBE": [1.0, 0.8, 0.6]}}, "backward": {"rev-vdW-DF2_zero_point_change_to_the_top_eV": 0.02, "rev-vdW-DF2_prefactor_over_the_top_at_300_°C_per_s": "9.7e+12", "log10_rate_constant_per_s": {"rev-vdW-DF2": [-5.6, -2.4, -0.1], "r²SCAN+rVV10": [-6.2, -2.9, -0.5], "optB88-vdW": [-6.1, -2.7, -0.4], "RPBE": [-6.0, -2.6, -0.3], "range": [0.6, 0.5, 0.4], "range_without_RPBE": [0.6, 0.5, 0.4]}}, "from_the_gas": {"about": "Of an ideal gas that is trapped at every collision, and then either leaves or takes this step, on 15 sites a nm².", "collisions_per_site_and_s_at_10_Pa": [6800.0, 6200.0, 5700.0], "log10_chance_per_collision": {"rev-vdW-DF2": [0.0, 0.0, 0.0], "r²SCAN+rVV10": [0.0, 0.0, 0.0], "optB88-vdW": [0.0, 0.0, 0.0], "RPBE": [0.0, 0.0, 0.0], "range": [0.0, 0.0, 0.0], "range_without_RPBE": [0.0, 0.0, 0.0]}}}, "in_rev-vdW-DF2": {"apart": {"iPr-dad*": "N to 2 Al (×2); C to 1 Al (×2)", "CH3CH(CH3)NCH*": "C to 2 Al; N to 2 Al"}, "along_the_path": {"before": {"eV_against_the_top_on_the_structures_mesh": -0.16, "parting_C12–C14_Å": 1.63, "bonded": "N to 1 Al (×2); C to 1 Al (×2)"}, "top": {"eV_against_the_top_on_the_structures_mesh": 0.0, "parting_C12–C14_Å": 2.03, "bonded": "N to 1 Al (×2); C to 1 Al (×2)"}, "after": {"eV_against_the_top_on_the_structures_mesh": -0.3, "parting_C12–C14_Å": 2.98, "bonded": "N to 1 Al (×2); C to 1 Al (×2)"}}, "at_the_top": {"bonds_to_the_slab_Å": {"N11–Al(s)": [1.89], "C12–Al(s)": [2.01], "C14–Al(s)": [2.01], "N16–Al(s)": [1.89]}, "own_bonds_Å": {"C1–C5": 1.53, "C5–C7": 1.52, "C5–N11": 1.48, "N11–C12": 1.38, "C14–N16": 1.38, "N16–C17": 1.48, "C17–C19": 1.53, "C17–C23": 1.52}, "bader_charge_e": -2.55, "bader_charges_e": {"C1": 0.02, "C5": 0.36, "C7": 0.01, "N11": -1.36, "C12": -0.21, "C14": -0.21, "N16": -1.36, "C17": 0.36, "C19": 0.02, "C23": 0.01}, "work_function_eV": {"clean": 4.24, "with_it": 3.73}, "largest_move_of_a_slab_atom_Å": 0.14, "wavenumbers_cm-1": "344i 37 49 89 92 96 128 134 177 189 211 224 240 250 262 307 367 380 394 429 443 458 519 543 612 627 806 828 834 891 899 903 908 921 940 943 1097 1099 1105 1111 1131 1144 1156 1190 1228 1241 1284 1299 1309 1321 1338 1342 1357 1360 1417 1421 1424 1427 1435 1439 1443 1450 2869 2880 2919 2921 2924 2927 2929 2940 2985 2988 2993 2996 3006 3009 3014 3015", "structure_Å": "C1 0.00 0.00 3.65; H2 0.83 -0.32 3.00; H3 0.38 0.06 4.68; H4 -0.78 -0.77 3.62; C5 -0.54 1.36 3.19; H6 -1.33 1.67 3.90; C7 0.57 2.40 3.22; H8 1.41 2.09 2.58; H9 0.96 2.53 4.24; H10 0.22 3.38 2.87; N11 -1.18 1.25 1.87; C12 -2.42 0.66 1.82; H13 -2.72 0.18 2.76; C14 -3.85 2.10 1.82; H15 -4.33 1.79 2.77; N16 -3.26 3.34 1.86; C17 -3.13 3.98 3.18; H18 -2.74 3.22 3.88; C19 -4.50 4.43 3.71; H20 -4.41 4.83 4.73; H21 -5.22 3.60 3.73; H22 -4.92 5.22 3.06; C23 -2.17 5.17 3.17; H24 -2.00 5.53 4.19; H25 -1.20 4.89 2.73; H26 -2.59 6.00 2.58; Al(s) -0.67 1.76 0.12; Al(s) -2.73 -0.23 0.04; Al(s) -4.75 1.78 0.05; Al(s) -2.75 3.85 0.11"}}, "notes": ["Whatever has over nine atoms other than H is in a wider cell than the rest. Each energy is taken against its own cell's clean slab.", "No barrier was sought between the gas and its adsorbed state."], "run_times": ["a search for a fragment's poses with the learned potential PET-MAD (152 atoms): 1,000 s on 16 vCPUs (Intel Xeon).", "a search for a step's saddles with the learned potential PET-MAD (152 atoms): 2,215 s on 16 vCPUs (AMD EPYC).", "rev-vdW-DF2 search for a saddle and its ends in our DFT code, with the learned potential PET-MAD choosing the steps (152 atoms): 2,832 s on 16 vCPUs (Intel Xeon).", "rev-vdW-DF2 relaxation of a slab in our DFT code (126 atoms): 69 s on 16 vCPUs (Intel Xeon).", "rev-vdW-DF2 single point on a slab in our DFT code, with a search for lower electronic states, 3 runs (126 to 152 atoms): 41 to 1,447 s each on 16 vCPUs (AMD EPYC, Intel Xeon).", "r²SCAN+rVV10 single point on a slab in our DFT code, with a search for lower electronic states, 2 runs (126 to 152 atoms): 311 to 383 s each on 16 vCPUs (Intel Xeon).", "optB88-vdW single point on a slab in our DFT code, with a search for lower electronic states, 2 runs (126 to 152 atoms): 153 to 259 s each on 16 vCPUs (Intel Xeon).", "RPBE single point on a slab in our DFT code, with a search for lower electronic states, 2 runs (126 to 152 atoms): 171 to 196 s each on 16 vCPUs (Intel Xeon).", "searches for saddles and their ends with a learned potential, and not DFT (152 atoms): 28 s on one shared H100.", "rev-vdW-DF2 force constants of an adsorbate by finite differences in our DFT code, 5 runs (152 atoms): 608 to 2,311 s each on 16 vCPUs (AMD EPYC, Intel Xeon)."]}